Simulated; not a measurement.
{"material": "amorphous SiO₂/largely crystalline HfO₂ with an oxide layer of 75% Ac and 25% Lu", "family": "dipole layers between amorphous silica and largely crystalline hafnia", "design": {"dopant": "Ac", "codopant": "Lu", "share": 25}, "added_cations_1e14_per_cm2": {"Ac": 5.44, "Lu": 1.81}, "method": "Learned potentials made this structure. NEP89 quenched the two films, and PET-MAD relaxed them, and then, with every mass set to 25 u, melted the middle of the stack at 5000 K, held it at 3200 K for 4.5 ps, cooled it to 1400 K in 9 ps and then to 100 K, and relaxed it. r²SCAN at 500 eV (PAW, Γ point, dipole correction) then relaxed it for up to 12 steps, towards 0.12 eV/Å. Atoms tagged 0 stayed where the potentials put them, and those tagged 2 moved as one body. The undoped stacks' and crystalline oxides' values were calculated beforehand in the DFT code, with the same PAW files. A threshold shift is the vacuum step of a blank, which is the same stack with a layer of HfO₂, less this stack's.", "check_against_measurements": "This method missed its check: for six elements, differences between mean shifts were 0.32 V off, where 0.25 was allowed and predicting no change gives 0.44. That supports a large change's direction, and not its size. The other quantities are unchecked. No measured shift was compared for Ac. No measured shift was compared for Lu.", "limits": "There is no silicon channel, gate metal or fixed charge, and the layer was put at the interface by hand. The potentials have no explicit long-range electrostatics. PET-MAD's energies favour large dipoles more than r²SCAN's do, so it probably exaggerates differences between layers. The slab's free faces can set its gap. The melt's height is fixed by an assumed volume for each oxide, which the added thickness mostly repeats.", "note": "This is one small glass. Its step scatters from glass to glass by 0.6 to 1.2 V, depending on the layer, so only the mean of many is a prediction. A state's shares are as the DFT code divides it among the atoms, and another division would give other shares.", "zero_of_the_shifts": "The blank only adds HfO₂ to HfO₂, which should shift nothing, yet its vacuum step lies 0.26 ± 0.05 V from that of the stack with no layer, for an unknown cause. So the zero of these shifts is unsure by about that much, and those from the blank were mostly more negative than the measured ones.", "threshold_shift_of_all_cells_V": {"mean": -0.499, "standard_error": 0.071, "cells": 128, "mean_from_the_stack_with_no_layer": -0.234}, "r2SCAN": {"vacuum_step_hafnia_less_silica_eV": -0.212, "slab_gap_eV": 3.583, "highest_filled_state_shares": {"Si": 0.0, "O": 0.94, "Hf": 0.05, "Ac": 0.0, "Lu": 0.0}, "lowest_empty_state_shares": {"Si": 0.0, "O": 0.46, "Hf": 0.51, "Ac": 0.01, "Lu": 0.01}, "threshold_shift_V": -0.185, "largest_force_left_eV_per_angstrom": 0.107, "dopants": {"Ac": {"effective_coordination_number": 6.65, "oxygen_bond_angstrom": 2.565, "share_of_its_oxygens_on_Si": 0.6, "share_of_its_oxygens_on_Hf": 0.57}, "Lu": {"effective_coordination_number": 6.06, "oxygen_bond_angstrom": 2.252, "share_of_its_oxygens_on_Si": 0.0, "share_of_its_oxygens_on_Hf": 1.0}}, "Si_O_Si_bridges": 38, "oxygens_on_one_Si": 20, "O_O_bonds": 0}, "structure_from_the_learned_potentials": {"cell_angstrom": [10.5, 10.5, 31.0], "elements": "Si O O Si Si Si Si O O Si Si O Si O O O O O O Si O O Si O O O O Si O Si O Si O O O O O O Si O O O Si O Si O Si Si O Si O Si Si O O Si O O O O O O O Si O Si O O O O O O O O O O Hf O O O O O O Hf Hf O Hf Hf Hf Hf O Hf O O Hf Hf Hf O O O O O O Hf Hf O O O O O O O Hf O O Hf O O O O O Hf O Hf O O O O O O O Hf O Hf O Hf Hf O O O Hf O Hf Hf Ac O O O O Ac Ac Ac O O O O O O Ac Lu O Lu Ac O", "tags": "11100111110010101000110110011010100010101011100001110010100110110111010111121121121111111211121121112122112111212211122121112212122112112111221111111111111111111111", "positions_angstrom": [[9.68, 0.64, 14.236], [3.187, 5.514, 10.299], [3.138, 8.951, 12.023], [3.596, 3.694, 6.84], [5.059, 10.08, 8.66], [6.224, 5.475, 14.13], [1.957, 4.414, 14.777], [9.879, 0.092, 12.682], [8.121, 0.436, 14.586], [9.328, 7.336, 12.639], [6.963, 6.134, 8.428], [6.933, 4.547, 8.718], [9.518, 9.798, 11.298], [4.485, 0.013, 5.45], [7.547, 3.032, 13.204], [4.47, 0.942, 7.964], [2.594, 1.409, 13.111], [0.477, 1.61, 8.107], [4.698, 9.013, 7.513], [1.615, 8.083, 7.299], [5.326, 6.824, 14.156], [10.264, 5.807, 9.612], [4.222, 6.594, 6.793], [8.681, 3.974, 10.505], [7.839, 5.548, 14.39], [10.227, 4.294, 7.45], [6.672, 10.283, 8.827], [4.589, 9.518, 11.671], [2.515, 5.662, 15.637], [5.058, 1.201, 6.447], [8.812, 1.464, 17.414], [3.952, 9.093, 6.049], [10.093, 0.004, 9.98], [4.401, 7.62, 5.513], [2.312, 8.982, 6.09], [0.42, 6.954, 7.227], [2.011, 7.645, 13.874], [8.428, 6.353, 7.725], [3.031, 4.039, 9.734], [5.656, 6.439, 7.536], [10.102, 8.288, 11.577], [4.059, 3.789, 8.388], [3.359, 2.67, 12.59], [3.339, 3.029, 11.006], [7.48, 3.373, 9.65], [4.502, 2.638, 5.996], [7.608, 0.792, 7.928], [0.862, 3.185, 7.924], [8.03, 2.126, 8.799], [7.096, 8.083, 11.027], [0.154, 0.107, 15.476], [10.018, 4.798, 10.876], [9.959, 5.845, 7.966], [2.048, 3.235, 6.824], [7.912, 9.503, 10.992], [10.395, 0.1, 8.361], [7.135, 7.078, 9.769], [1.39, 3.783, 9.351], [3.802, 5.15, 6.192], [4.511, 10.147, 10.175], [5.184, 10.097, 13.064], [8.996, 0.065, 7.499], [2.87, 4.04, 13.484], [6.223, 3.326, 12.305], [0.916, 9.347, 8.1], [7.985, 0.155, 17.815], [6.361, 2.946, 10.751], [5.912, 4.926, 12.574], [6.688, 1.162, 6.612], [9.515, 5.804, 12.15], [2.917, 7.122, 7.708], [0.187, 3.786, 11.942], [3.558, 0.015, 21.361], [4.646, 7.816, 19.283], [9.235, 7.509, 21.746], [6.82, 0.261, 25.55], [9.361, 4.015, 13.592], [8.897, 3.761, 15.715], [8.75, 6.037, 23.91], [2.351, 9.811, 19.0], [7.704, 7.531, 12.453], [10.014, 3.997, 23.168], [6.946, 8.065, 20.98], [10.291, 2.601, 16.666], [2.557, 8.022, 20.095], [10.154, 3.862, 18.14], [3.132, 2.445, 17.19], [5.386, 6.73, 20.887], [0.182, 2.373, 22.118], [5.348, 5.837, 24.419], [6.363, 5.11, 20.04], [5.578, 2.432, 22.742], [4.251, 1.344, 16.115], [3.661, 9.428, 24.378], [8.745, 8.078, 19.841], [10.426, 5.946, 22.548], [7.687, 7.615, 23.204], [4.064, 2.531, 21.323], [3.948, 5.032, 20.71], [6.826, 6.998, 16.592], [6.732, 4.838, 25.394], [7.232, 4.021, 17.791], [0.452, 7.538, 23.674], [5.58, 9.88, 24.359], [2.486, 1.217, 20.182], [9.101, 9.901, 20.842], [7.494, 2.704, 23.46], [6.256, 6.16, 22.669], [2.385, 6.523, 18.842], [1.213, 8.001, 21.455], [2.072, 2.5, 23.294], [1.023, 0.582, 21.362], [2.824, 0.572, 23.122], [6.146, 7.908, 24.53], [9.66, 7.675, 14.168], [7.742, 0.841, 21.028], [3.78, 7.564, 21.908], [6.466, 0.293, 22.742], [4.706, 4.124, 23.396], [8.563, 6.328, 18.814], [3.594, 6.568, 24.922], [2.89, 4.078, 22.218], [1.382, 1.378, 17.831], [8.152, 5.545, 16.781], [8.629, 9.294, 23.821], [9.973, 0.829, 23.265], [1.502, 8.509, 16.486], [8.985, 2.424, 25.499], [5.622, 4.506, 15.287], [1.921, 5.663, 22.887], [4.541, 1.314, 23.946], [0.644, 9.683, 17.739], [0.257, 8.157, 19.072], [8.262, 0.953, 24.38], [4.038, 1.71, 18.874], [10.366, 9.284, 22.51], [8.387, 4.08, 24.595], [9.092, 2.288, 20.814], [1.641, 3.081, 20.768], [6.482, 2.502, 20.766], [2.544, 7.696, 23.677], [1.539, 9.627, 23.426], [5.006, 3.643, 19.722], [0.767, 7.046, 15.254], [6.687, 2.342, 15.621], [4.124, 4.04, 17.876], [10.077, 6.253, 16.707], [10.114, 5.217, 20.66], [5.513, 8.162, 11.364], [6.676, 8.831, 14.771], [4.824, 9.932, 18.108], [3.492, 6.57, 12.319], [8.998, 9.415, 17.982], [7.122, 0.296, 19.203], [4.52, 8.844, 16.046], [10.102, 2.228, 14.27], [6.79, 10.419, 16.767], [0.519, 5.044, 14.36], [4.445, 6.382, 16.953], [8.375, 4.166, 19.705], [1.72, 3.187, 15.841], [0.394, 5.871, 18.722], [2.802, 9.934, 14.358], [4.977, 2.539, 12.986]]}, "structure_after_r2SCAN": {"cell_angstrom": [10.5, 10.5, 31.0], "elements": "Si O O Si Si Si Si O O Si Si O Si O O O O O O Si O O Si O O O O Si O Si O Si O O O O O O Si O O O Si O Si O Si Si O Si O Si Si O O Si O O O O O O O Si O Si O O O O O O O O O O Hf O O O O O O Hf Hf O Hf Hf Hf Hf O Hf O O Hf Hf Hf O O O O O O Hf Hf O O O O O O O Hf O O Hf O O O O O Hf O Hf O O O O O O O Hf O Hf O Hf Hf O O O Hf O Hf Hf Ac O O O O Ac Ac Ac O O O O O O Ac Lu O Lu Ac O", "tags": "11100111110010101000110110011010100010101011100001110010100110110111010111121121121111111211121121112122112111212211122121112212122112112111221111111111111111111111", "positions_angstrom": [[9.631, 0.503, 14.142], [3.197, 5.49, 10.218], [3.11, 8.857, 11.957], [3.596, 3.694, 6.84], [5.059, 10.08, 8.66], [6.173, 5.294, 13.966], [1.822, 4.23, 14.651], [9.933, -0.078, 12.639], [8.079, 0.272, 14.446], [9.279, 7.248, 12.561], [6.963, 6.134, 8.428], [6.933, 4.547, 8.718], [9.502, 9.709, 11.248], [4.485, 0.013, 5.45], [7.447, 2.811, 13.056], [4.47, 0.942, 7.964], [2.473, 1.259, 12.959], [0.477, 1.61, 8.107], [4.698, 9.013, 7.513], [1.615, 8.083, 7.299], [5.29, 6.645, 14.003], [10.231, 5.757, 9.6], [4.222, 6.594, 6.793], [8.548, 3.988, 10.573], [7.789, 5.376, 14.208], [10.227, 4.294, 7.45], [6.672, 10.283, 8.827], [4.549, 9.451, 11.636], [2.394, 5.517, 15.442], [5.058, 1.201, 6.447], [8.691, 1.251, 17.345], [3.952, 9.093, 6.049], [10.069, -0.028, 9.96], [4.401, 7.62, 5.513], [2.312, 8.982, 6.09], [0.42, 6.954, 7.227], [1.759, 7.502, 13.66], [8.428, 6.353, 7.725], [3.026, 4.008, 9.712], [5.656, 6.439, 7.536], [10.025, 8.173, 11.453], [4.059, 3.789, 8.388], [3.261, 2.523, 12.493], [3.314, 2.952, 10.927], [7.42, 3.347, 9.642], [4.502, 2.638, 5.996], [7.608, 0.792, 7.928], [0.862, 3.185, 7.924], [8.03, 2.126, 8.799], [7.058, 8.066, 10.987], [0.05, 0.102, 15.486], [9.971, 4.726, 10.843], [9.959, 5.845, 7.966], [2.048, 3.235, 6.824], [7.88, 9.482, 10.995], [10.395, 0.1, 8.361], [7.136, 7.091, 9.721], [1.39, 3.783, 9.351], [3.802, 5.15, 6.192], [4.481, 10.133, 10.156], [5.157, 9.998, 13.026], [8.996, 0.065, 7.499], [2.781, 3.877, 13.388], [6.116, 3.136, 12.19], [0.916, 9.347, 8.1], [7.878, -0.089, 17.637], [6.258, 2.799, 10.625], [5.838, 4.739, 12.426], [6.688, 1.162, 6.612], [9.558, 5.725, 12.129], [2.917, 7.122, 7.708], [0.143, 3.645, 11.818], [3.488, -0.3, 21.119], [4.533, 7.497, 19.09], [9.152, 7.173, 21.498], [6.741, -0.088, 25.309], [9.229, 3.844, 13.456], [8.745, 3.504, 15.542], [8.671, 5.688, 23.668], [2.249, 9.494, 18.803], [7.656, 7.402, 12.349], [9.935, 3.648, 22.927], [6.85, 7.754, 20.797], [10.158, 2.317, 16.446], [2.471, 7.69, 19.858], [10.008, 3.612, 17.919], [3.003, 2.193, 17.03], [5.299, 6.405, 20.672], [0.112, 2.035, 21.884], [5.268, 5.488, 24.178], [6.29, 4.817, 19.847], [5.484, 2.091, 22.49], [4.077, 1.098, 15.919], [3.581, 9.079, 24.136], [8.623, 7.781, 19.612], [10.346, 5.604, 22.304], [7.607, 7.266, 22.962], [4.01, 2.218, 21.083], [3.866, 4.716, 20.482], [6.776, 6.764, 16.457], [6.653, 4.489, 25.152], [7.074, 3.708, 17.62], [0.373, 7.189, 23.432], [5.501, 9.53, 24.118], [2.384, 0.908, 19.929], [9.036, 9.582, 20.629], [7.415, 2.354, 23.219], [6.172, 5.813, 22.439], [2.256, 6.222, 18.59], [1.14, 7.621, 21.23], [1.993, 2.151, 23.053], [0.96, 0.251, 21.142], [2.745, 0.223, 22.881], [6.066, 7.558, 24.288], [9.522, 7.61, 14.1], [7.676, 0.511, 20.826], [3.697, 7.224, 21.703], [6.386, -0.056, 22.501], [4.627, 3.775, 23.155], [8.453, 6.002, 18.649], [3.514, 6.219, 24.68], [2.816, 3.741, 21.978], [1.297, 1.137, 17.76], [8.037, 5.26, 16.631], [8.549, 8.945, 23.58], [9.893, 0.48, 23.024], [1.342, 8.351, 16.288], [8.906, 2.075, 25.258], [5.591, 4.337, 15.133], [1.842, 5.314, 22.646], [4.461, 0.965, 23.705], [0.513, 9.46, 17.595], [0.119, 7.872, 18.873], [8.183, 0.604, 24.139], [3.967, 1.432, 18.672], [10.289, 8.931, 22.276], [8.307, 3.731, 24.353], [9.041, 1.933, 20.585], [1.561, 2.758, 20.543], [6.446, 2.196, 20.526], [2.464, 7.347, 23.436], [1.46, 9.278, 23.184], [4.957, 3.352, 19.474], [0.652, 6.854, 15.116], [6.514, 2.094, 15.439], [4.028, 3.769, 17.673], [9.929, 6.03, 16.527], [10.026, 4.864, 20.439], [5.477, 8.121, 11.273], [6.692, 8.591, 14.655], [4.731, 9.665, 17.942], [3.42, 6.456, 12.289], [8.878, 9.152, 17.748], [7.023, -0.086, 19.043], [4.408, 8.577, 15.892], [10.05, 2.084, 14.123], [6.678, 10.242, 16.586], [0.376, 4.828, 14.252], [4.375, 6.141, 16.755], [8.287, 3.791, 19.485], [1.605, 3.014, 15.727], [0.26, 5.584, 18.515], [2.729, 9.774, 14.258], [4.876, 2.364, 12.889]]}, "run_times": ["melt and quench of 2 cells with the learned potential PET-MAD, 64 runs (164 atoms): 3,224 to 7,169 s each on 4 vCPUs (AMD EPYC, Intel Xeon).", "r²SCAN relaxation, 128 runs (164 atoms): 343 to 2,541 s each on 16 vCPUs (AMD EPYC, Intel Xeon).", "HSE06 single point, 4 runs (164 atoms): 760 to 2,092 s each on 16 vCPUs (AMD EPYC, Intel Xeon)."]}